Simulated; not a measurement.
{"formula": "La3Al5S12", "space_group": "Ia-3d", "property": "refractive index and optical absorption", "method": {"name": "r²SCAN by independent particles, moved to HSE06's gap, without excitons, local fields, phonons or spin–orbit coupling", "program": "dft", "known_error": "In our tests on 54 crystals with direct gaps over 1.2 eV, it missed the refractive index measured below the gap by 3% on average, while Abbe numbers were about a quarter too high, and absorption near the edge was often only half the measured."}, "notes": ["r²SCAN misplaces the f levels of La, so the transitions from or to them are unreliable.", "The onsets share the error of HSE06's gap. In our tests on 150 semiconductors to which it gave 1 to 4 eV, HSE06 missed the measured gap by 0.3 eV on average, and was up to about 1 eV too narrow in ionic ones.", "The remaining notes are on the crystal's structure and ground state.", "The gap in r²SCAN is typically 20 to 30% too narrow, by our tests."], "values": {"refractive_index_at_long_wavelengths": 2.37, "electronic_permittivity": 5.64, "refractive_index_at_589_nm": 2.48, "abbe_number": 17, "onset_of_direct_absorption_at_1_per_μm_eV": 3.42, "onset_above_band_gap_eV": 0.46, "onset_of_direct_absorption_at_10_per_μm_eV": 3.89, "direct_absorption_at_589_nm_per_μm": 0, "efficiency_of_an_ideal_solar_cell_0.5_μm_thick_by_direct_absorption_percent": 1.8}, "structure": {"cell": {"a": 15.182}, "sites": [["La", "24c", 0.125, 0, 0.25], ["Al", "16a", 0, 0, 0], ["Al", "24d", 0.375, 0, 0.25], ["S", "96h", 0.0315, 0.0538, 0.6475]], "relaxed_in": "r²SCAN", "starting_structure": "a calculated one from the Open Quantum Materials Database"}, "ground_state": {"method": "r²SCAN", "program": "dft", "energy_above_hull_meV_per_atom": 0, "magnetic_order": "none"}, "notes_on_the_results": {"notes": ["Every transition is moved up by 0.51 eV, which makes the least direct gap 2.95 eV, as in HSE06. That is also its band gap.", "The transition across r²SCAN's least direct gap, at Γ, is weak: its Kane energy 2|p|²/m is 0.14 eV, as a mean over polarisations. That is summed over the 3 transitions within about 0.03 eV of the lowest. The first transition at that point whose mean Kane energy is 1 eV or more lies 1.14 eV higher.", "Direct absorption that is under 1 per μm, but can still matter in a thick piece, begins at the least direct gap of 2.95 eV.", "Up to 10 eV, the mean ε₂, smoothed by 0.1 eV, has a peak of 11 at 6.8 eV.", "Sunlight (AM1.5G) offers 2.1 mA/cm² above the band gap of 2.95 eV, of which a film 500 nm thick on a mirror, with no reflection at its front, absorbs 0.7. With only the radiative loss of a perfect absorber with that gap, a film's efficiency would be 1.8%."]}, "run_times": {"this_property": ["HSE06 single point (80 atoms, 2×2×2 k-mesh): 60 s on 32 vCPUs (Intel Xeon).", "r²SCAN single point with independent-particle optics (80 atoms, 3×3×3 k-mesh, 710 bands, k·p interpolation between the k-points): 3.2 min on 16 vCPUs (Intel Xeon).", "r²SCAN single point with independent-particle optics (80 atoms, 3×3×3 k-mesh, 1 k-point for the optics, 274 empty bands): 89 s on 16 vCPUs (Intel Xeon).", "Together these used 1.8 vCPU-hours."]}}